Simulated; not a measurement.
{"formula": "Rh5ZnGa6", "space_group": "Immm", "property": "Bader charges", "method": {"name": "r²SCAN, with Bader's analysis of the density", "program": "our DFT code", "known_error": "In our tests on over 100 crystals, our DFT code's and VASP's mean charges of an element differed by 0.01 e in the median, and by about 0.3 e at most, in perchlorates, where our DFT code's match a calculation with all the electrons."}, "notes": ["Sites are numbered by element in the order of the structure's list, and are given only where an element's atoms differ by 0.05 e or more.", "A Bader charge is not an oxidation state: in a salt it's usually smaller, and in an alloy it also counts how the atoms share the space.", "Our own script averages the atoms' charges, and gives any maximum of the density on a bond between two like atoms of a non-metal or metalloid to those atoms.", "Electrons between the atoms, as in an electride, count as an atom's unless the density has a maximum there."], "values": {"mean_charges_e": {"Rh": -0.7, "Zn": 0.32, "Ga": 0.53}, "charges_of_unlike_sites_e": {"Rh1": -0.81, "Rh2": -0.66, "Rh3": -0.69}, "mean_basin_volumes_Å3": {"Rh": 16.8, "Zn": 11.8, "Ga": 11.8}}, "structure": {"cell": {"a": 4.076, "b": 7.023, "c": 11.658}, "sites": [["Rh", "2a", 0, 0, 0], ["Rh", "4i", 0, 0, 0.3627], ["Rh", "4j", 0.5, 0, 0.18], ["Zn", "2d", 0.5, 0, 0.5], ["Ga", "4h", 0, 0.28, 0.5], ["Ga", "8l", 0, 0.2323, 0.1726]], "relaxed_in": "r²SCAN", "starting_structure": "a calculated one from the Alexandria database"}, "ground_state": {"method": "r²SCAN", "program": "our DFT code", "energy_above_hull_meV_per_atom": 83, "magnetic_order": "none"}, "run_times": {"this_property": ["Our DFT code, r²SCAN single point with Bader charges (12 atoms, 540 k-points): 41 s on 4 vCPUs (AMD EPYC)."]}}